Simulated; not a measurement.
{"formula": "Pb", "space_group": "Fm-3m", "property": "formation and cohesive energy", "units": {"cohesive energy": "eV per atom"}, "notes": ["The measured volume is a single paper's, mostly at room temperature, and other papers' can differ from it by 1 or 2%.", "These energies are for 0 K, without zero-point motion, and without spin–orbit coupling unless their method names it.", "The starting structure is a measured one from the Crystallography Open Database, with 1 atom in the primitive cell.", "A method without structure_from relaxed the crystal itself. Its time sums all of its runs on this crystal, with any search of magnetic orders. A method with structure_from starts from that ground state, whose runs its time leaves out, and so does one with relaxed_again_from, which then relaxes the crystal by its own method. Runs on elements and free atoms, which many crystals share, are mostly left out too. Machines differ, so like runs' times can differ severalfold. K-points are counted before symmetry."], "calculated": {"meta-GGAs": [{"method": "r²SCAN", "program": "our DFT code", "values": {"cohesive energy": 2.82}, "volume_above_measured_percent": 2.8, "vCPU_hours": 0.019, "longest_run": "Our DFT code, r²SCAN relaxation (1 atom, 19×19×19 k-mesh, 3 steps): 7 s on 4 vCPUs (Intel Xeon)"}, {"method": "r²SCAN", "program": "VASP 6.6.1", "values": {"cohesive energy": 2.81}, "volume_above_measured_percent": 2.7}, {"method": "r²SCAN+rVV10", "program": "our DFT code", "values": {"cohesive energy": 3.1}, "volume_above_measured_percent": 0.5, "vCPU_hours": 0.027, "longest_run": "Our DFT code, r²SCAN+rVV10 relaxation (1 atom, 19×19×19 k-mesh, 3 steps): 7 s on 4 vCPUs (Intel Xeon 6975P-C)"}]}}